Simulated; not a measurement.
{"formula": "CuScOSe", "space_group": "P4/nmm", "property": "surface energy and band edges", "of": {"face": "(1 0 1)", "termination": "Se, with CuO at 0.66 Å beneath it as cut"}, "method": {"name": "r²SCAN on a slab, with HSE06 for the band edges that are marked so", "program": "dft", "known_error": "In our tests on ten faces, ionisation energies were on average 0.4 eV off in HSE06 and 0.8 in r²SCAN, and up to 1.1 and 1.7 too low (MgO), and seven faces' affinities 0.3 and 0.4 eV off on average, and up to 0.9 and 1.2; the surface energy is untested."}, "notes": ["The band edges are the crystal's own, and leave out the face's states in the gap.", "The cut breaks 11.5 Sc–Se (3.09 Å), 5.7 Cu–Se (2.50 Å) and 5.7 Sc–O (2.09 Å) bonds per nm², besides 5.7 Cu–Cu (2.60 Å) contacts, for the two new faces together.", "The slab is bare and stoichiometric. A learned potential (PET-OMat) chose its cut and starting positions, from which r²SCAN relaxed it, with its middle held. A reconstruction may have been missed.", "The remaining notes are on the crystal's structure and ground state.", "r²SCAN puts Cu's and Ag's filled d levels too high, so such a compound's gap is typically 0.6 to 1.1 eV too narrow, and can close."], "caution": "Some of these results are doubtful; see the notes after them.", "values": {"surface_energy_J_per_m2": 0.83, "ionisation_energy_eV": 5.52, "electron_affinity_eV": 4.01, "ionisation_energy_hse06_eV": 6.02, "electron_affinity_hse06_eV": 3.73, "gap_at_face_eV": 0.61, "filled_surface_states_above_valence_top_eV": 0.9, "tensile_surface_stress_averaged_over_directions_N_per_m": 1.5, "outer_atoms_move_out_from_slab_middle_A": {"Se": 0.2}}, "structure": {"origin_choice": 2, "cell": {"a": 3.68, "c": 8.712}, "sites": [["Cu", "2a", 0.75, 0.25, 0], ["Sc", "2c", 0.25, 0.25, 0.3852], ["O", "2b", 0.75, 0.25, 0.5], ["Se", "2c", 0.25, 0.25, 0.8054]], "relaxed_in": "r²SCAN", "starting_structure": "a calculated one from the Open Quantum Materials Database", "slab": {"atoms": 48, "thickness_A": 20.3, "surface_cell": {"a": 3.68, "b": 9.46, "gamma": 90.0}}}, "ground_state": {"method": "r²SCAN", "program": "dft", "energy_above_hull_meV_per_atom": 61, "magnetic_order": "none"}, "notes_on_the_results": {"notes": ["The surface stress isn't converged with thickness: a thinner slab gives 1.2 N/m.", "Another cut of this face gives 0.81 J/m²."]}, "run_times": {"this_property": ["The learned potential PET-OMat, first guess at the structure, which DFT may not use (8 atoms): 9 s on 4 vCPUs (AMD EPYC).", "The learned potential PET-OMat, screening and relaxations of candidate slabs, 3 runs (at most 128 atoms): from 46 s (1 face) to 5.2 min (12 faces) on 16 vCPUs, summing to 7.9 min.", "r²SCAN relaxation in a fixed cell, 8 runs (cell with vacuum): from 12 s (32 atoms, 10 k-points, 6 steps) to 60 s (48 atoms, 18 k-points, 7 steps) on 16 vCPUs, summing to 3.6 min.", "r²SCAN single point, 10 runs: from 15 s (8 atoms, 108 k-points) to 76 s (32 atoms, 12 k-points, cell with vacuum) on 4 vCPUs (Intel Xeon), summing to 7.2 min.", "r²SCAN single point, 7 runs (cell with vacuum): from 10 s (32 atoms, 36 k-points) to 48 s (48 atoms, 18 k-points) on 16 vCPUs, summing to 3.3 min.", "r²SCAN single point with band energies, 4 runs (48 atoms, cell with vacuum): from 29 s to 88 s (both of those: 24 k-points, bands at 21 k-points) on 16 vCPUs, summing to 4.0 min.", "r²SCAN single point with band energies, 2 runs (8 atoms, bands at 1 k-point): 9 s (72 k-points) and 9 s (64 k-points) on 4 vCPUs (Intel Xeon).", "HSE06 single point with band energies (8 atoms, 72 k-points, bands at 3 k-points): 16 s on 16 vCPUs (Intel Xeon).", "HSE06 single point, 4 runs (32 atoms, cell with vacuum): from 1.9 min (10 k-points) to 3.7 min (16 k-points) on 16 vCPUs (Intel Xeon), summing to 11 min.", "Together these used 8.4 vCPU-hours.", "These runs were for 4 cuts of its faces together."]}}